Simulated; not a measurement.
{"formula": "YAg2InO4", "space_group": "P-3m1", "property": "refractive index and optical absorption", "method": {"name": "r²SCAN by independent particles, moved to HSE06's gap, without excitons, local fields, phonons or spin–orbit coupling", "program": "dft", "known_error": "In our tests on 54 crystals with direct gaps over 1.2 eV, it missed the refractive index measured below the gap by 3% on average, while Abbe numbers were about a quarter too high, and absorption near the edge was often only half the measured."}, "notes": ["The onsets share the error of HSE06's gap. In our tests on 80 compounds of Cu or Ag, HSE06 missed the measured gap by 0.35 eV on average, and was usually too narrow.", "The remaining notes are on the crystal's structure and ground state.", "r²SCAN puts Cu's and Ag's filled d levels too high, so such a compound's gap is typically 0.8 to 1.5 eV too narrow, and can close."], "caution": "Some of these results are doubtful; see the notes after them.", "structure": {"cell": {"a": 3.399, "c": 12.514}, "sites": [["Ag", "2d", "1/3", "2/3", 0.2523], ["Y", "1a", 0, 0, 0], ["In", "1b", 0, 0, 0.5], ["O", "2d", "1/3", "2/3", 0.0874], ["O", "2d", "1/3", "2/3", 0.4185]], "relaxed_in": "r²SCAN", "starting_structure": "a calculated one from the Open Quantum Materials Database"}, "values": {"refractive_index_at_long_wavelengths": 2.11, "electronic_permittivity": 4.44, "refractive_index_at_589_nm": 2.18, "refractive_index_at_589_nm_by_polarisation": {"across c": 2.22, "along c": 2.12}, "birefringence_at_long_wavelengths": 0.078, "birefringence_at_589_nm": 0.101, "abbe_number": null, "onset_of_direct_absorption_at_1_per_μm_eV": 3.54, "onset_above_band_gap_eV": 1.47, "onset_of_direct_absorption_at_10_per_μm_eV": 4.74, "direct_absorption_at_589_nm_per_μm": 0, "efficiency_of_an_ideal_solar_cell_0.5_μm_thick_by_direct_absorption_percent": 1.1}, "ground_state": {"method": "r²SCAN", "program": "dft", "energy_above_hull_meV_per_atom": 20, "magnetic_order": "none"}, "notes_on_the_results": {"notes": ["Every transition is moved up by 1.07 eV, which makes the least direct gap 2.96 eV, as in HSE06. The band gap in HSE06 is 2.07 eV, and without phonons nothing is absorbed between the two.", "The transition across r²SCAN's least direct gap, at Γ, is weak: its Kane energy 2|p|²/m is 0.11 eV, as a mean over polarisations (0.16 across c and 0.00 along c). That is summed over the 2 transitions within about 0.03 eV of the lowest. The first transition at that point whose mean Kane energy is 1 eV or more lies 1.09 eV higher.", "Direct absorption that is under 1 per μm, but can still matter in a thick piece, begins at the least direct gap of 2.96 eV.", "Some polarisation reaches 1 per μm at 3.45 eV, and at 4.09 eV all of them do, a spread of 0.65 eV. By axis, it is first reached at 3.45 eV across c and 4.09 eV along c.", "Up to 10 eV, the mean ε₂, smoothed, has peaks of 8.8 at 5.2 eV and 4.1 at 7.0 eV.", "The mean index rises by 0.0627 from 656 to 486 nm, for an Abbe number of 18.9, which doesn't count, since with phonons the crystal would absorb some of that light across its indirect gap.", "Sunlight (AM1.5G) offers 13.1 mA/cm² above the band gap of 2.07 eV, of which a film 500 nm thick on a mirror, with no reflection at its front, absorbs 0.7 by direct transitions. With only the radiative loss of a perfect absorber with that gap, a film's efficiency would be 1.1%. With so indirect a gap a real film also absorbs with a phonon's help, as silicon does, and could be far more efficient."]}, "run_times": {"this_property": ["HSE06 single point with band energies (8 atoms, 144 k-points, bands at 4 k-points): 22 s on 16 vCPUs (AMD EPYC).", "r²SCAN single point with independent-particle optics, 2 runs (8 atoms, 192 k-points): 8 s (1 k-point for the optics, 18 empty bands) and 3.2 min (32 empty bands) on 4 vCPUs (AMD EPYC).", "Together these used 19 vCPU-minutes."]}}